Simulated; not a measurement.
{"material": "amorphous SiO₂/largely crystalline HfO₂ with an oxide layer of 50% Ca and 50% Pr", "family": "dipole layers between amorphous silica and largely crystalline hafnia", "design": {"dopant": "Pr", "codopant": "Ca", "share": 50}, "added_cations_1e14_per_cm2": {"Ca": 3.63, "Pr": 3.63}, "method": "Learned potentials made this structure. NEP89 quenched the two films, and PET-MAD relaxed them, and then, with every mass set to 25 u, melted the middle of the stack at 5000 K, held it at 3200 K for 4.5 ps, cooled it to 1400 K in 9 ps and then to 100 K, and relaxed it. r²SCAN in our DFT code at 500 eV (PAW, Γ point, dipole correction) then relaxed it for up to 12 steps, towards 0.12 eV/Å. Atoms tagged 0 stayed where the potentials put them, and those tagged 2 moved as one body. The undoped stacks' and crystalline oxides' values were calculated beforehand in our DFT code, with the same PAW files. A threshold shift is the vacuum step of a blank, which is the same stack with a layer of HfO₂, less this stack's. The learned potential is poor for open 4f shells, so it melted La in place of Pr, and only the DFT relaxation tells the two apart. There Pr is trivalent, with its 4f electrons held in the core, so their levels are left out of the gap.", "check_against_measurements": "This method missed its check: for six elements, differences between mean shifts were 0.32 V off, where 0.25 was allowed and predicting no change gives 0.44. That supports a large change's direction, and not its size. The other quantities are unchecked. No measured shift was compared for Ca. No measured shift was compared for Pr.", "limits": "There is no silicon channel, gate metal or fixed charge, and the layer was put at the interface by hand. The potentials have no explicit long-range electrostatics. PET-MAD's energies favour large dipoles more than r²SCAN's do, so it probably exaggerates differences between layers. The slab's free faces can set its gap. The melt's height is fixed by an assumed volume for each oxide, which the added thickness mostly repeats.", "note": "This is one small glass. Its step scatters from glass to glass by 0.6 to 1.2 V, depending on the layer, so only the mean of many is a prediction. A state's shares are as our DFT code divides it among the atoms, and another division would give other shares.", "caution": "Some of these results are doubtful; see the notes after them.", "zero_of_the_shifts": "The blank only adds HfO₂ to HfO₂, which should shift nothing, yet its vacuum step lies 0.26 ± 0.05 V from that of the stack with no layer, for an unknown cause. So the zero of these shifts is unsure by about that much, and those from the blank were mostly more negative than the measured ones.", "threshold_shift_of_all_cells_V": {"mean": -0.807, "standard_error": 0.086, "cells": 125, "mean_from_the_stack_with_no_layer": -0.549}, "r2SCAN": {"vacuum_step_hafnia_less_silica_eV": -1.953, "slab_gap_eV": 3.74, "highest_filled_state_shares": {"O": 0.94, "Si": 0.04, "Hf": 0.0, "Ca": 0.0, "Pr": 0.01}, "lowest_empty_state_shares": {"O": 0.42, "Si": 0.0, "Hf": 0.57, "Ca": 0.01, "Pr": 0.0}, "threshold_shift_V": 0.112, "largest_force_left_eV_per_angstrom": 0.068, "dopants": {"Ca": {"effective_coordination_number": 5.73, "oxygen_bond_angstrom": 2.449, "share_of_its_oxygens_on_Si": 0.5, "share_of_its_oxygens_on_Hf": 0.67}, "Pr": {"effective_coordination_number": 5.8, "oxygen_bond_angstrom": 2.442, "share_of_its_oxygens_on_Si": 0.65, "share_of_its_oxygens_on_Hf": 0.45}}, "Si_O_Si_bridges": 39, "oxygens_on_one_Si": 18, "O_O_bonds": 0}, "structure_from_the_learned_potentials": {"cell_angstrom": [10.5, 10.5, 29.0], "elements": "O Si O Si O O Si Si O Si O Si O O O O Si O O O O Si Si O O O Si O O O O O Si O O O O Si O O O O Si O O Si Si Si O O O Si O O Si O O O O O O Si Si O O O O O Si Si Si Si O Hf O O Hf O O O Hf Hf O O O Hf O Hf O Hf O O Hf O O O O Hf O O O O O Hf Hf O O Hf Hf O O Hf Hf O Hf O O Hf O O O O O O O O Hf O Hf O Hf O O O O O O Hf O O O Hf Hf Hf Ca O O O O O Ca O Pr Ca O O Ca Pr O O Pr Pr", "tags": "001110000111110001010111100110010101011101101011111100110110000000000011112222222112121111212222121111112121222222222121111222211122121211112111111111111111111111", "positions_angstrom": [[10.264, 2.8, 5.365], [2.263, 7.018, 6.909], [1.815, 4.431, 12.451], [2.097, 8.539, 11.983], [4.193, 5.784, 9.966], [3.798, 2.827, 8.154], [10.419, 5.594, 7.405], [8.931, 3.667, 5.874], [3.517, 6.931, 5.906], [2.076, 4.671, 16.857], [4.431, 8.622, 9.844], [3.9, 2.429, 9.764], [9.138, 2.852, 9.933], [6.484, 10.197, 10.696], [2.628, 7.058, 8.49], [5.298, 7.05, 7.73], [6.586, 6.3, 8.322], [0.499, 9.705, 15.456], [7.691, 7.498, 8.387], [9.11, 6.751, 10.631], [1.378, 5.684, 6.726], [0.118, 9.131, 13.965], [6.907, 0.204, 12.194], [0.002, 0.674, 10.496], [2.565, 1.925, 13.392], [4.754, 1.205, 6.213], [3.985, 2.627, 6.55], [4.254, 0.852, 9.934], [1.112, 8.891, 10.769], [5.816, 10.239, 8.183], [1.142, 0.468, 5.995], [6.342, 2.385, 15.903], [9.658, 3.0, 8.435], [8.395, 0.924, 12.169], [2.437, 2.69, 6.001], [2.961, 3.557, 17.688], [10.167, 6.987, 8.181], [5.406, 4.967, 10.652], [5.081, 3.389, 10.378], [6.597, 9.452, 13.162], [7.506, 3.908, 5.087], [3.162, 9.619, 12.427], [5.229, 10.067, 9.699], [3.308, 9.922, 7.305], [0.252, 2.438, 12.303], [5.055, 7.336, 6.143], [0.25, 9.784, 9.762], [9.059, 7.547, 9.256], [6.637, 5.579, 9.783], [2.815, 7.212, 11.348], [9.32, 9.123, 9.482], [1.936, 2.841, 12.229], [1.452, 8.335, 6.401], [1.031, 9.946, 8.402], [3.528, 7.245, 9.842], [0.143, 0.012, 13.082], [5.306, 8.948, 5.919], [2.559, 2.625, 10.694], [5.8, 4.468, 17.738], [5.923, 6.235, 5.277], [10.247, 4.506, 8.587], [1.723, 9.815, 6.98], [6.281, 4.722, 5.848], [6.855, 5.044, 7.338], [4.933, 3.802, 5.92], [8.547, 2.899, 7.256], [9.44, 5.187, 6.183], [0.447, 2.175, 7.85], [0.943, 2.064, 6.28], [4.836, 10.209, 6.878], [3.808, 0.154, 17.135], [9.994, 1.02, 11.967], [4.948, 7.241, 14.588], [4.318, 7.408, 16.409], [0.592, 6.344, 23.849], [0.587, 8.786, 23.911], [9.341, 2.398, 23.488], [2.338, 6.394, 21.891], [4.087, 6.343, 23.848], [2.339, 1.146, 21.907], [2.338, 7.64, 23.48], [7.504, 5.982, 17.207], [4.813, 2.363, 19.634], [9.338, 9.118, 22.098], [5.957, 1.42, 12.737], [5.841, 2.398, 23.488], [4.644, 3.907, 14.567], [8.114, 1.81, 16.633], [0.917, 7.747, 20.039], [2.192, 6.156, 19.636], [5.835, 6.398, 21.89], [3.924, 5.081, 20.186], [0.591, 4.981, 22.372], [2.339, 3.864, 22.091], [7.59, 8.786, 23.913], [0.589, 3.543, 23.907], [7.656, 10.176, 20.307], [9.338, 7.642, 23.481], [7.532, 4.388, 20.243], [4.108, 10.141, 20.316], [7.781, 10.426, 16.05], [7.563, 1.705, 18.758], [9.34, 9.155, 18.587], [9.467, 7.877, 20.066], [4.089, 10.233, 22.389], [0.637, 10.356, 20.254], [9.342, 6.394, 21.894], [4.662, 3.305, 16.372], [7.59, 10.234, 22.391], [5.84, 3.869, 22.094], [7.59, 1.101, 23.866], [2.339, 2.396, 23.489], [0.589, 10.233, 22.389], [9.343, 3.864, 22.089], [7.592, 4.98, 22.37], [0.592, 1.099, 23.865], [4.087, 8.784, 23.909], [9.377, 0.734, 19.398], [4.09, 1.098, 23.864], [9.813, 0.846, 17.416], [8.764, 4.206, 17.492], [3.744, 9.354, 16.154], [8.76, 6.381, 19.096], [5.84, 9.122, 22.101], [7.592, 3.543, 23.903], [5.84, 1.15, 21.907], [5.838, 7.64, 23.48], [3.11, 7.737, 18.693], [9.255, 9.273, 16.499], [2.543, 0.217, 18.19], [4.089, 4.98, 22.372], [2.338, 9.119, 22.098], [9.075, 2.56, 15.071], [9.34, 1.145, 21.908], [5.939, 7.205, 17.414], [7.587, 6.346, 23.844], [10.335, 2.525, 19.521], [9.384, 4.291, 19.379], [0.603, 5.009, 20.309], [7.293, 5.392, 15.334], [4.088, 3.541, 23.905], [5.613, 4.12, 19.644], [2.381, 9.35, 19.665], [5.933, 0.664, 19.655], [0.813, 1.716, 15.127], [1.168, 3.958, 15.749], [3.217, 5.682, 16.191], [5.633, 5.247, 12.224], [9.191, 8.458, 14.195], [1.206, 8.096, 13.296], [2.236, 2.306, 19.683], [8.766, 7.328, 16.522], [6.856, 3.473, 13.691], [9.628, 4.753, 15.196], [8.633, 4.967, 13.06], [3.701, 1.427, 16.116], [3.587, 5.567, 13.47], [9.932, 4.702, 11.226], [5.224, 0.122, 17.907], [1.272, 5.556, 17.943], [4.296, 0.255, 13.907], [7.223, 7.178, 13.64]]}, "structure_after_r2SCAN": {"cell_angstrom": [10.5, 10.5, 29.0], "elements": "O Si O Si O O Si Si O Si O Si O O O O Si O O O O Si Si O O O Si O O O O O Si O O O O Si O O O O Si O O Si Si Si O O O Si O O Si O O O O O O Si Si O O O O O Si Si Si Si O Hf O O Hf O O O Hf Hf O O O Hf O Hf O Hf O O Hf O O O O Hf O O O O O Hf Hf O O Hf Hf O O Hf Hf O Hf O O Hf O O O O O O O O Hf O Hf O Hf O O O O O O Hf O O O Hf Hf Hf Ca O O O O O Ca O Pr Ca O O Ca Pr O O Pr Pr", "tags": "001110000111110001010111100110010101011101101011111100110110000000000011112222222112121111212222121111112121222222222121111222211122121211112111111111111111111111", "positions_angstrom": [[10.264, 2.8, 5.365], [2.263, 7.018, 6.909], [1.68, 4.422, 12.297], [2.054, 8.534, 11.928], [4.158, 5.771, 9.938], [3.798, 2.827, 8.154], [10.419, 5.594, 7.405], [8.931, 3.667, 5.874], [3.517, 6.931, 5.906], [1.768, 4.64, 16.54], [4.414, 8.616, 9.83], [3.881, 2.415, 9.747], [9.121, 2.847, 9.927], [6.489, 10.136, 10.634], [2.628, 7.058, 8.49], [5.298, 7.05, 7.73], [6.586, 6.3, 8.322], [0.304, 9.64, 15.367], [7.691, 7.498, 8.387], [9.108, 6.764, 10.618], [1.378, 5.684, 6.726], [0.048, 9.092, 13.852], [6.856, 0.126, 12.139], [0.013, 0.68, 10.445], [2.489, 1.896, 13.259], [4.754, 1.205, 6.213], [3.985, 2.627, 6.55], [4.245, 0.843, 9.928], [1.029, 8.832, 10.737], [5.816, 10.239, 8.183], [1.142, 0.468, 5.995], [5.992, 2.221, 15.63], [9.658, 3.0, 8.435], [8.354, 0.815, 12.108], [2.437, 2.69, 6.001], [2.655, 3.578, 17.436], [10.167, 6.987, 8.181], [5.371, 4.967, 10.616], [5.048, 3.38, 10.408], [6.473, 9.392, 13.098], [7.506, 3.908, 5.087], [3.101, 9.629, 12.331], [5.209, 10.055, 9.678], [3.308, 9.922, 7.305], [0.163, 2.422, 12.271], [5.055, 7.336, 6.143], [0.217, 9.775, 9.731], [9.058, 7.553, 9.246], [6.619, 5.563, 9.774], [2.797, 7.206, 11.323], [9.284, 9.137, 9.446], [1.853, 2.824, 12.122], [1.452, 8.335, 6.401], [1.031, 9.946, 8.402], [3.521, 7.244, 9.826], [0.115, -0.009, 12.999], [5.306, 8.948, 5.919], [2.504, 2.613, 10.61], [5.485, 4.32, 17.472], [5.923, 6.235, 5.277], [10.247, 4.506, 8.587], [1.723, 9.815, 6.98], [6.281, 4.722, 5.848], [6.855, 5.044, 7.338], [4.933, 3.802, 5.92], [8.547, 2.899, 7.256], [9.44, 5.187, 6.183], [0.447, 2.175, 7.85], [0.943, 2.064, 6.28], [4.836, 10.209, 6.878], [3.432, 0.063, 16.873], [9.934, 0.999, 11.891], [4.795, 7.192, 14.477], [4.009, 7.355, 16.219], [0.247, 6.135, 23.524], [0.242, 8.576, 23.586], [8.996, 2.188, 23.163], [1.993, 6.184, 21.566], [3.742, 6.133, 23.523], [1.994, 0.936, 21.582], [1.993, 7.43, 23.155], [7.116, 5.857, 16.987], [4.481, 2.2, 19.333], [8.993, 8.909, 21.773], [5.905, 1.364, 12.616], [5.496, 2.188, 23.164], [4.388, 3.858, 14.32], [7.805, 1.757, 16.362], [0.566, 7.56, 19.749], [1.838, 5.994, 19.291], [5.49, 6.188, 21.565], [3.563, 4.904, 19.884], [0.246, 4.771, 22.048], [1.994, 3.654, 21.766], [7.245, 8.576, 23.588], [0.244, 3.333, 23.582], [7.324, 9.942, 19.982], [8.994, 7.432, 23.156], [7.186, 4.276, 19.936], [3.783, 9.933, 20.005], [7.46, 10.371, 15.758], [7.219, 1.562, 18.518], [9.027, 8.983, 18.226], [9.121, 7.751, 19.722], [3.744, 10.023, 22.064], [0.252, 10.136, 19.95], [8.997, 6.184, 21.569], [4.356, 3.213, 16.088], [7.245, 10.024, 22.066], [5.496, 3.659, 21.769], [7.245, 0.891, 23.541], [1.994, 2.186, 23.164], [0.244, 10.023, 22.064], [8.998, 3.654, 21.764], [7.247, 4.77, 22.045], [0.247, 0.889, 23.54], [3.742, 8.575, 23.584], [9.03, 0.566, 19.081], [3.745, 0.889, 23.539], [9.468, 0.749, 17.139], [8.409, 3.993, 17.233], [3.408, 9.287, 15.87], [8.486, 6.224, 18.726], [5.495, 8.913, 21.776], [7.248, 3.333, 23.578], [5.495, 0.94, 21.582], [5.493, 7.431, 23.155], [2.749, 7.603, 18.374], [8.913, 9.195, 16.157], [2.19, 0.107, 17.943], [3.744, 4.77, 22.047], [1.993, 8.909, 21.773], [8.754, 2.495, 14.811], [8.995, 0.935, 21.583], [5.548, 7.023, 17.331], [7.242, 6.136, 23.519], [9.99, 2.351, 19.242], [9.04, 4.113, 19.095], [0.31, 4.784, 19.97], [6.961, 5.179, 15.164], [3.743, 3.332, 23.58], [5.26, 3.964, 19.361], [2.028, 9.191, 19.365], [5.598, 0.492, 19.345], [0.639, 1.642, 14.869], [0.912, 3.857, 15.446], [2.87, 5.682, 15.874], [5.582, 5.295, 12.181], [9.102, 8.432, 13.987], [1.177, 8.07, 13.249], [1.889, 2.256, 19.384], [8.151, 7.312, 16.089], [6.651, 3.446, 13.502], [9.353, 4.647, 15.046], [8.481, 4.97, 12.968], [3.326, 1.366, 15.901], [3.437, 5.612, 13.3], [9.888, 4.699, 11.199], [4.873, 0.005, 17.602], [0.877, 5.503, 17.582], [4.242, 0.273, 13.806], [7.091, 7.09, 13.588]]}, "notes_on_the_results": {"known_limit": "Where our DFT code holds a lanthanide's 4f shell in the core, it uses pslibrary's PAW files with an added f projector. That projector was set by agreement with VASP, so a repeat in VASP isn't wholly independent. "}, "run_times": ["melt and quench of 2 cells with the learned potential PET-MAD, 64 runs (162 atoms): 2,072 to 5,404 s each on 4 vCPUs (AMD EPYC, Intel Xeon).", "r²SCAN relaxation in our DFT code, 126 runs (162 atoms): 146 to 1,388 s each on 16 vCPUs (AMD EPYC, Intel Xeon).", "HSE06 single point in our DFT code, 4 runs (162 atoms): 453 to 1,267 s each on 16 vCPUs (AMD EPYC, Intel Xeon)."]}